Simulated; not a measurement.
{"formula": "LaMg3Ag4", "space_group": "R-3m", "property": "optical response and colour of a metal", "method": {"name": "r²SCAN", "program": "dft", "known_error": "In our tests on 21 metals, its reflectance near 633 nm missed the measured one by 4 percentage points in the median, but by 19 to 28 in copper, TiN and AuAl₂, and in an earlier test by 38 in VN."}, "notes": ["The spectrum is that of independent particles, without local fields or spin–orbit coupling. The free electrons' damping isn't calculated, but taken as 0.1 eV. The transitions between bands are smeared by 0.1 eV, and their lifetimes, which would smooth peaks and dips, are left out.", "A reflectance is a flat surface's at normal incidence, and the colour is that of its mirror reflection in daylight. They and ε are means over polarisations. The film is free-standing and has that mean ε, and the sunlight is AM1.5G. The sphere is far smaller than the wavelength, and a value for a range is a mean over photon energy. The dip is the lowest clear local minimum from 390 to 750 nm, and its place is only rough.", "r²SCAN puts the filled d bands of Ag too high, so any transitions from them begin too low, in a true metal by some tenths of an eV. r²SCAN misplaces the f levels of La, so the transitions from or to them are unreliable.", "The lowest plasmon is taken as the first energy at which ε₁ rises through zero with an ε₂ under 2, or under 5 if that zero is sharp. The strongest peak of energy loss can lie far higher. Over 8 eV ε₁ often grazes zero, so the plasmon can be many eV wide, and another zero could have counted. Its energy hasn't been tested against measurement."], "values": {"unscreened_plasma_energy_of_free_electrons_eV": 5.0, "least_unscreened_plasma_energy_over_polarisations_eV": 4.22, "polarisation_of_plasmon_and_onset": "across c", "lowest_plasmon_eV": 9.49, "interband_onset_eV": null, "reflectance_percent": {"450 nm": 65, "550 nm": 65, "633 nm": 66, "650 nm": 66}, "permittivity_at_633_nm": {"ε1": -11, "ε2": 14}, "dip_in_reflectance": {"wavelength_nm": 480, "reflectance_percent": 63}, "interband_ε2": {"0.5 eV": 69, "0.75 eV": 75, "1 eV": 43, "1.25 eV": 23, "1.5 eV": 18, "2 eV": 13, "3 eV": 7.1, "5 eV": 4.3}, "plasmonic_quality_−ε1/ε2_at_633_nm": 0.81, "colour_CIELAB": {"L*": 84, "a*": 1, "b*": 0, "C*": 1}, "sunlight_absorbed_by_an_opaque_piece_percent": 28, "daylight_through_a_10_nm_film_percent": 32, "width_of_hyperbolic_range_eV": 0.0, "absorption_of_a_small_sphere_in_water_um2_per_um3": {"400 to 700 nm": 21, "700 to 1350 nm": 4.1}, "mean_interband_ε2_from_800_to_2500_nm": 45}, "structure": {"cell": {"a": 4.698, "c": 26.891}, "sites": [["La", "3a", 0, 0, 0], ["Mg", "3b", 0, 0, 0.5], ["Mg", "6c", 0, 0, 0.2383], ["Ag", "6c", 0, 0, 0.1282], ["Ag", "6c", 0, 0, 0.3997]], "relaxed_in": "r²SCAN", "starting_structure": "a calculated one from the Alexandria database"}, "ground_state": {"method": "r²SCAN", "program": "dft", "energy_above_hull_meV_per_atom": 53, "magnetic_order": "none"}, "notes_on_the_results": {"notes": ["The free electrons' plasma energy is 5.00 eV (5.3 across c and 4.2 along c). The plasmon is given for light polarised across c, where the crystal conducts best. With the transitions between bands, the lowest plasmon lies at 9.49 eV, where that polarisation's ε₁ rises through zero and ε₂, with the free electrons' part, is 1.2.", "Up to 8 eV, the mean ε₂ of the transitions between bands has a local peak of 5.0 at 4.8 eV. For light polarised across c, the ε₂ of the transitions between bands is already over 1 at 0.3 eV, the lowest energy that is looked at, so no onset is given. A clear window, in which it stays under 1 just above the plasmon, is looked for only where the plasmon lies under 5 eV.", "At 633 nm, by axis, ε is −7.0 + 12i across c and −20 + 18i along c. Depending on the polarisation, it reflects 60% across c and 77% along c, a contrast of 17 points.", "Between 0.5 and 5 eV, a small sphere of it in water absorbs with its most prominent peak at 4.04 eV, where its cross-section for each volume is 107 μm² per μm³ and ε is −2.5 + 3.4i for the polarisation that absorbs most. The sphere's plasmon needs ε₁ near −3.5 and a small ε₂.", "From 0.56 eV to 0.64 eV, ε₁ is negative for one polarisation and positive for another. But to count as hyperbolic it has to be larger in size than ε₂ in both, and no such range is 0.05 eV wide. Within that stretch it comes nearest at 0.60 eV, where ε is −67 + 67i across c and 4.9 + 110i along c."]}, "run_times": {"this_property": ["r²SCAN single point with independent-particle optics (8 atoms, 432 k-points, 121 bands, k·p interpolation between the k-points): 73 s on 4 vCPUs (AMD EPYC)."]}}